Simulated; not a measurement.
{"formula": "LaMgPt2Ga", "space_group": "I-4m2", "property": "optical response and colour of a metal", "method": {"name": "r²SCAN", "program": "dft", "known_error": "In our tests on 21 metals, its reflectance near 633 nm missed the measured one by 4 percentage points in the median, but by 19 to 28 in copper, TiN and AuAl₂, and in an earlier test by 38 in VN."}, "notes": ["The spectrum is that of independent particles, without local fields or spin–orbit coupling. The free electrons' damping isn't calculated, but taken as 0.1 eV. The transitions between bands are smeared by 0.1 eV, and their lifetimes, which would smooth peaks and dips, are left out.", "A reflectance is a flat surface's at normal incidence, and the colour is that of its mirror reflection in daylight. They and ε are means over polarisations. The film is free-standing and has that mean ε, and the sunlight is AM1.5G. The sphere is far smaller than the wavelength, and a value for a range is a mean over photon energy. The dip is the lowest clear local minimum from 390 to 750 nm, and its place is only rough.", "r²SCAN misplaces the f levels of La, so the transitions from or to them are unreliable.", "The lowest plasmon is taken as the first energy at which ε₁ rises through zero with an ε₂ under 2, or under 5 if that zero is sharp. The strongest peak of energy loss can lie far higher. Over 8 eV ε₁ often grazes zero, so the plasmon can be many eV wide, and another zero could have counted. Its energy hasn't been tested against measurement."], "values": {"unscreened_plasma_energy_of_free_electrons_eV": 4.8, "least_unscreened_plasma_energy_over_polarisations_eV": 4.32, "polarisation_of_plasmon_and_onset": "across c", "lowest_plasmon_eV": 12.35, "interband_onset_eV": null, "reflectance_percent": {"450 nm": 37, "550 nm": 49, "633 nm": 59, "650 nm": 59}, "permittivity_at_633_nm": {"ε1": -6.3, "ε2": 11}, "dip_in_reflectance": {"wavelength_nm": 480, "reflectance_percent": 34}, "interband_ε2": {"0.5 eV": 99, "0.75 eV": 66, "1 eV": 39, "1.25 eV": 26, "1.5 eV": 13, "2 eV": 10, "3 eV": 13, "5 eV": 6.9}, "plasmonic_quality_−ε1/ε2_at_633_nm": 0.57, "colour_CIELAB": {"L*": 75, "a*": 7, "b*": 13, "C*": 15}, "sunlight_absorbed_by_an_opaque_piece_percent": 36, "daylight_through_a_10_nm_film_percent": 44, "width_of_hyperbolic_range_eV": 0.0, "absorption_of_a_small_sphere_in_water_um2_per_um3": {"400 to 700 nm": 22, "700 to 1350 nm": 4.9}, "mean_interband_ε2_from_800_to_2500_nm": 44}, "structure": {"cell": {"a": 4.114, "c": 12}, "sites": [["La", "2a", 0, 0, 0], ["Mg", "2c", 0, 0.5, 0.25], ["Pt", "4e", 0, 0, 0.386], ["Ga", "2d", 0, 0.5, 0.75]], "relaxed_in": "r²SCAN", "starting_structure": "a calculated one from the Alexandria database"}, "ground_state": {"method": "r²SCAN", "program": "dft", "energy_above_hull_meV_per_atom": 19, "magnetic_order": "none"}, "notes_on_the_results": {"notes": ["The free electrons' plasma energy is 4.80 eV (5.0 across c and 4.3 along c). The plasmon is given for light polarised across c, where the crystal conducts best. That polarisation's ε₁ first rises through zero at 2.42 eV, but with an ε₂ of 6.5 that is too damped to count as a plasmon. The lowest zero that is sharp, or has little loss, is the plasmon at 12.35 eV.", "Up to 8 eV, the mean ε₂ of the transitions between bands has a local peak of 14 at 3.2 eV. For light polarised across c, the ε₂ of the transitions between bands is already over 1 at 0.3 eV, the lowest energy that is looked at, so no onset is given. A clear window, in which it stays under 1 just above the plasmon, is looked for only where the plasmon lies under 5 eV.", "At 633 nm, depending on the polarisation, it reflects 58% across c and 61% along c, a contrast of 3 points.", "Between 0.5 and 5 eV, a small sphere of it in water absorbs with its most prominent peak at 2.32 eV, where its cross-section for each volume is 32 μm² per μm³ and ε is −1.9 + 6.6i for the polarisation that absorbs most. By 5 eV that cross-section has risen further, to 74. The sphere's plasmon needs ε₁ near −3.5 and a small ε₂.", "From 3.13 eV to 3.35 eV, ε₁ is negative for one polarisation and positive for another, and that is the widest of several such stretches. But to count as hyperbolic it has to be larger in size than ε₂ in both, and no such range is 0.05 eV wide. Within that stretch it comes nearest at 3.23 eV, where ε is 0.81 + 13i across c and −0.95 + 15i along c."]}, "run_times": {"this_property": ["r²SCAN single point with independent-particle optics (5 atoms, 576 k-points, 90 bands, k·p interpolation between the k-points): 79 s on 4 vCPUs (AMD EPYC)."]}}